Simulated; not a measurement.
{"material": "BaTiO₃/SrSn₀.₅Ti₀.₅O₃ on DyScO₃(001)", "family": "junctions of perovskite oxides", "design": {"substrate": "DyScO3", "face": "001", "first": "BaTiO3", "second": "SrSn0.5Ti0.5O3"}, "junction": "BaTiO₃/SrSn₀.₅Ti₀.₅O₃ on DyScO₃(001)", "structure": "perovskite", "substrate": "DyScO₃", "face": "(001)", "method": {"program": "dft", "version": "0.2.0 for most permittivities and relaxations of superlattices", "settings": "PAW at 520 eV. Each layer is relaxed in r²SCAN as a strained bulk crystal. Its band edges are those of a dielectric-dependent hybrid, which is PBE0 with its share of exact exchange set once to the inverse of the layer's electronic permittivity in r²SCAN. r²SCAN adds the shifts from a finer k-mesh and from spin–orbit coupling. The potentials at the atoms of an r²SCAN superlattice line up the two layers, whose middles are held while the interfaces relax, and the barriers are the mean of its two interfaces'."}, "check_against_measurements": {"summary": "The barrier for holes was compared with five measured junctions (Schafranek et al., 2011; Treske et al., 2015; Baniecki et al., 2017; Kim et al., 2019; Hoffmann et al., 2026), which are too few for a verdict. Two of the five are photoemission values that their authors think 0.3 and 0.4 eV too small, and two more junctions were left out since laboratories disagree. Its mean error was 0.58 eV in a value, more than the measured values' mean size of 0.34 eV, and 0.43 eV in a change between two junctions, which beats predicting no change (0.73 eV) only through one of the five. Two barriers calculated as 1.1 eV were measured as 0.16 and 0.30 eV, and one calculated as −0.54 eV as 0.15 eV. HSE06, which hadn't been chosen beforehand, did better on the same five, with 0.37 eV in a value and 0.16 eV in a change. The barrier for electrons did worse than predicting no change, with a mean error of 1.2 eV on six junctions, whose values were derived from valence offsets and gaps, or from tunnelling fits that their authors call underestimates (Kim et al., 2017 and 2019; Cho et al., 2021). Alloys and the gaps are unchecked.", "properties": {"barrier for holes": {"bar": "missed, with too few cases, an error in a change of 0.43 eV, against a bar of 0.35 and 0.73 for predicting no change, and an error in a value of 0.58 eV, against a bar of 0.17", "least_change_taken_as_resolved": "0.75 eV"}}, "failed": {"barrier for electrons": "an error in a change of 0.83 eV, against a bar of 0.13 and 0.27 for predicting no change"}}, "warnings": "An alloy is one small ordered cell, the interfaces are undoped, and the atoms don't vibrate. Whether a layer could be grown, or would relax its strain, separate or take another structure, is untested. Each bulk layer keeps a centre of inversion, so a ferroelectric is calculated unpolarised. The superlattice's free planes can polarise. In five junctions with a titanate, barring their moves in the plane changed the r²SCAN line-up by up to 0.05 eV. Relaxed in the DFT code's r²SCAN, eleven alloys' lattice constants lay from 0.1% below to 0.8% above the interpolated ones, so an alloy's strains can be out by that much. Two B cations in equal amounts are in rock-salt order, whose gap may be far from a random alloy's. The layers share an AO plane at one interface and a BO₂ plane at the other, and the barriers are the mean of the two. Those planes leave no charge even where the cations' valences differ, so any electron gas is left out.", "definitions": "The barrier for electrons is the second layer's conduction edge less the first's, and that for holes is the first's valence edge less the second's. Of the four methods, the last is the result, and the only one that the check against measurements speaks of. The substrate only sets the lattice in the plane. Strain is positive under tension, against a lattice that in an alloy is interpolated linearly between calculated ones.", "barriers_from_the_first_layer_into_the_second_eV": {"r²SCAN": {"electrons": 1.173, "holes": 0.306}, "HSE06": {"electrons": 1.2, "holes": 0.348}, "dielectric-dependent hybrid": {"electrons": 1.371, "holes": 0.663}, "that hybrid with spin–orbit coupling": {"electrons": 1.381, "holes": 0.664}}, "calculated_alignment": "straddling (type I)", "layers": [{"material": "BaTiO₃", "is_an_ordered_model_of_an_alloy": false, "strains_along_the_cell_vectors_in_the_plane_percent": [-1.45, -1.45], "principal_strains_in_the_plane_percent": [-1.45, -1.45], "strain_along_the_growth_percent": 1.09, "mean_bonds_A": {"Ti–O": 1.985}, "mean_B_O_B_angles_degrees": {"in the plane": 180.0, "across the plane": 180.0}, "electronic_permittivity_r2scan": 6.02, "share_of_exact_exchange": 0.166, "orbitals_of_the_edges_r2scan": {"valence": {"O 2p": 1.0}, "conduction": {"Ti 3d": 1.0}}, "gap_eV": {"r²SCAN": 2.164, "HSE06": 3.224, "dielectric-dependent hybrid": 3.209, "that hybrid with spin–orbit coupling": 3.198}, "structure_before_relaxing_A": {"symbols": ["O", "O", "O", "O", "O", "O", "O", "O", "O", "O", "O", "O", "Ti", "Ti", "Ti", "Ti", "Ba", "Ba", "Ba", "Ba"], "cell": [[5.567, 0.0, 0.0], [0.0, 5.567, 0.0], [0.0, 0.0, 8.05839]], "positions": [[1.252575, 1.530925, -0.201482], [4.036075, 1.252575, 0.201482], [1.530925, 4.314425, -0.201482], [4.314425, 4.036075, 0.201482], [0.278319, 0.0, 2.014597], [2.505181, 2.7835, 2.014597], [1.252575, 1.530925, 4.230677], [4.036075, 1.252575, 3.827713], [1.530925, 4.314425, 4.230677], [4.314425, 4.036075, 3.827713], [-0.278319, 0.0, 6.043792], [3.061819, 2.7835, 6.043792], [0.0, 0.0, 0.0], [2.7835, 2.7835, 0.0], [0.0, 0.0, 4.029195], [2.7835, 2.7835, 4.029195], [2.7835, 0.0, 2.014597], [0.0, 2.7835, 2.014597], [2.7835, 0.0, 6.043792], [0.0, 2.7835, 6.043792]]}, "structure_after_relaxing_A": {"symbols": ["O", "O", "O", "O", "O", "O", "O", "O", "O", "O", "O", "O", "Ti", "Ti", "Ti", "Ti", "Ba", "Ba", "Ba", "Ba"], "cell": [[5.567, 0.0, 0.0], [0.0, 5.567, 0.0], [0.0, 0.0, 8.074973]], "positions": [[1.391742, 1.391782, 8.074937], [4.175242, 1.391718, 3.6e-05], [1.391758, 4.175282, 8.074937], [4.175258, 4.175218, 3.6e-05], [3e-06, 4e-06, 2.018743], [2.783497, 2.783504, 2.018743], [1.391742, 1.391782, 4.037522], [4.175242, 1.391718, 4.037451], [1.391758, 4.175282, 4.037522], [4.175258, 4.175218, 4.037451], [5.566997, -4e-06, 6.056229], [2.783503, 2.783496, 6.056229], [0.0, 0.0, 0.0], [2.7835, 2.7835, 0.0], [0.0, 0.0, 4.037486], [2.7835, 2.7835, 4.037486], [2.78347, -1e-06, 2.018743], [3e-05, 2.783499, 2.018743], [2.78353, 1e-06, 6.056229], [-3e-05, 2.783501, 6.056229]]}}, {"material": "SrSn₀.₅Ti₀.₅O₃", "is_an_ordered_model_of_an_alloy": true, "strains_along_the_cell_vectors_in_the_plane_percent": [-1.0, -1.0], "principal_strains_in_the_plane_percent": [-1.0, -1.0], "strain_along_the_growth_percent": 1.32, "mean_bonds_A": {"Sn–O": 2.045, "Ti–O": 1.956}, "mean_B_O_B_angles_degrees": {"in the plane": 161.7, "across the plane": 179.9}, "electronic_permittivity_r2scan": 4.53, "share_of_exact_exchange": 0.221, "orbitals_of_the_edges_r2scan": {"valence": {"O 2p": 0.998}, "conduction": {"O 2s": 0.097, "O 2p": 0.073, "Sn 5s": 0.183, "Ti 3d": 0.642}}, "gap_eV": {"r²SCAN": 3.643, "HSE06": 4.772, "dielectric-dependent hybrid": 5.244, "that hybrid with spin–orbit coupling": 5.243}, "structure_before_relaxing_A": {"symbols": ["O", "O", "O", "O", "O", "O", "O", "O", "O", "O", "O", "O", "Sn", "Ti", "Ti", "Sn", "Sr", "Sr", "Sr", "Sr"], "cell": [[5.567, 0.0, 0.0], [0.0, 5.567, 0.0], [0.0, 0.0, 8.000905]], "positions": [[1.252575, 1.530925, -0.200001], [4.036075, 1.252575, 0.200001], [1.530925, 4.314425, -0.200001], [4.314425, 4.036075, 0.200001], [0.278381, 0.0, 2.000226], [2.505119, 2.7835, 2.000226], [1.530925, 1.252575, 4.200453], [4.314425, 1.530925, 3.800452], [1.252575, 4.036075, 4.200453], [4.036075, 4.314425, 3.800452], [-0.278381, 0.0, 6.000679], [3.061881, 2.7835, 6.000679], [0.0, 0.0, 0.0], [2.7835, 2.7835, 0.0], [0.0, 0.0, 4.000452], [2.7835, 2.7835, 4.000452], [2.7835, 0.0, 2.000226], [0.0, 2.7835, 2.000226], [2.7835, 0.0, 6.000679], [0.0, 2.7835, 6.000679]]}, "structure_after_relaxing_A": {"symbols": ["O", "O", "O", "O", "O", "O", "O", "O", "O", "O", "O", "O", "Sn", "Ti", "Ti", "Sn", "Sr", "Sr", "Sr", "Sr"], "cell": [[5.567, 0.0, 0.0], [0.0, 5.567, 0.0], [-5.6e-05, 0.000284, 8.058225]], "positions": [[1.199484, 1.649038, 8.059072], [3.9183, 1.19961, -1.3e-05], [1.648644, 4.367674, 8.058237], [4.36746, 3.918246, -0.000848], [-0.000848, -0.000558, 2.057939], [2.784319, 2.7842, 1.971173], [1.583932, 1.134888, 4.028265], [4.432172, 1.584032, 4.029125], [1.134772, 3.983252, 4.0291], [3.983012, 4.432396, 4.02996], [5.567791, 0.000842, 6.000285], [2.782624, 2.783084, 6.087052], [-0.0, 0.0, -0.0], [2.7835, 2.7835, 0.0], [-2.8e-05, 0.000142, 4.029112], [2.783472, 2.783642, 4.029112], [2.783587, -7.7e-05, 2.014588], [-0.000115, 2.783719, 2.014524], [2.783357, 0.000361, 6.043637], [5.9e-05, 2.783565, 6.043701]]}}], "superlattice": {"thicknesses_A": {"BaTiO₃": 22.2, "SrSn₀.₅Ti₀.₅O₃": 26.2}, "atoms_held": [1, 3, 6, 8, 11, 14, 17, 20, 23, 26, 29, 31, 34, 36, 39, 42, 45, 48, 51, 53, 56, 59, 63, 66, 70, 73, 76, 79, 82, 85, 89, 92, 95, 98, 102, 105, 108, 111, 115, 118], "structure_before_relaxing_A": {"symbols": ["O", "O", "O", "O", "O", "O", "O", "O", "O", "O", "O", "O", "O", "O", "O", "O", "O", "O", "O", "O", "O", "O", "O", "O", "O", "O", "O", "O", "O", "O", "O", "O", "O", "Ti", "Ti", "Ti", "Ti", "Ti", "Ti", "Ti", "Ti", "Ti", "Ti", "Ti", "Ba", "Ba", "Ba", "Ba", "Ba", "Ba", "Ba", "Ba", "Ba", "Ba", "Ba", "O", "O", "O", "O", "O", "O", "O", "O", "O", "O", "O", "O", "O", "O", "O", "O", "O", "O", "O", "O", "O", "O", "O", "O", "O", "O", "O", "O", "O", "O", "O", "O", "O", "O", "O", "O", "O", "O", "O", "Sn", "Sn", "Sn", "Ti", "Ti", "Ti", "Ti", "Ti", "Ti", "Ti", "Sn", "Sn", "Sn", "Sr", "Sr", "Sr", "Sr", "Sr", "Sr", "Sr", "Sr", "Sr", "Sr", "Sr", "Sr", "Sr"], "cell": [[5.567, 0.0, 0.0], [0.0, 5.567, 0.0], [-0.000182, 0.000923, 48.395407]], "positions": [[1.39156, 1.392705, 48.395371], [1.391742, 1.391782, 8.074937], [1.391742, 1.391782, 16.14991], [4.175242, 1.391718, 8.075009], [4.175242, 1.391718, 16.149982], [1.391576, 4.176205, 48.395371], [1.391758, 4.175282, 8.074937], [1.391758, 4.175282, 16.14991], [4.175258, 4.175218, 8.075009], [4.175258, 4.175218, 16.149982], [3e-06, 5.567004, 2.018743], [3e-06, 5.567004, 10.093716], [3e-06, 5.567004, 18.168689], [2.783497, 2.783504, 2.018743], [2.783497, 2.783504, 10.093716], [2.783497, 2.783504, 18.168689], [1.391742, 1.391782, 4.037522], [1.391742, 1.391782, 12.112495], [1.391742, 1.391782, 20.187468], [4.175242, 1.391718, 4.037451], [4.175242, 1.391718, 12.112424], [4.175242, 1.391718, 20.187397], [1.391758, 4.175282, 4.037522], [1.391758, 4.175282, 12.112495], [1.391758, 4.175282, 20.187468], [4.175258, 4.175218, 4.037451], [4.175258, 4.175218, 12.112424], [4.175258, 4.175218, 20.187397], [-3e-06, 5.566996, 6.056229], [-3e-06, 5.566996, 14.131202], [2.783503, 2.783496, 6.056229], [2.783503, 2.783496, 14.131202], [2.783503, 2.783496, 22.206175], [0.0, -0.0, 0.0], [0.0, 5.567, 8.074973], [0.0, 5.567, 16.149946], [2.7835, 2.7835, 8.074973], [2.7835, 2.7835, 16.149946], [0.0, 5.567, 4.037486], [0.0, 5.567, 12.112459], [0.0, 5.567, 20.187432], [2.7835, 2.7835, 4.037486], [2.7835, 2.7835, 12.112459], [2.7835, 2.7835, 20.187432], [2.78347, 5.566999, 2.018743], [2.78347, 5.566999, 10.093716], [2.78347, 5.566999, 18.168689], [3e-05, 2.783499, 2.018743], [3e-05, 2.783499, 10.093716], [3e-05, 2.783499, 18.168689], [2.78353, 5.567001, 6.056229], [2.78353, 5.567001, 14.131202], [5.56697, 2.783501, 6.056229], [-3e-05, 2.783501, 14.131202], [-3e-05, 2.783501, 22.206175], [1.199526, 1.648825, 24.221579], [1.19947, 1.649109, 32.279804], [1.199414, 1.649393, 40.338029], [3.918286, 1.199681, 24.220719], [3.91823, 1.199965, 32.278944], [3.918174, 1.200249, 40.337169], [3.918118, 1.200533, 48.395394], [1.648686, 4.367461, 24.220744], [1.64863, 4.367745, 32.278969], [1.648574, 4.368029, 40.337194], [4.367446, 3.918317, 24.219884], [4.36739, 3.918601, 32.278109], [4.367334, 3.918885, 40.336334], [4.367278, 3.919169, 48.394559], [5.566138, 5.566513, 26.278671], [5.566082, 5.566797, 34.336896], [5.566026, 5.567081, 42.395121], [2.784305, 2.784271, 26.191905], [2.784249, 2.784555, 34.25013], [2.784193, 2.784839, 42.308355], [1.583918, 1.134959, 28.248997], [1.583862, 1.135243, 36.307222], [1.583806, 1.135527, 44.365447], [4.432158, 1.584103, 28.249857], [4.432102, 1.584387, 36.308082], [4.432046, 1.584671, 44.366307], [1.134758, 3.983323, 28.249832], [1.134702, 3.983607, 36.308057], [1.134646, 3.983891, 44.366282], [3.982998, 4.432467, 28.250692], [3.982942, 4.432751, 36.308917], [3.982886, 4.433035, 44.367142], [0.000833, 0.000629, 22.162792], [0.000777, 0.000913, 30.221017], [0.000721, 0.001197, 38.279242], [0.000665, 0.001481, 46.337467], [2.78261, 2.783155, 30.307784], [2.782554, 2.783439, 38.366009], [2.782498, 2.783723, 46.424234], [-1.4e-05, 5.567071, 24.220732], [-7e-05, 5.567355, 32.278957], [-0.000126, 5.567639, 40.337182], [2.783486, 2.783571, 24.220732], [2.78343, 2.783855, 32.278957], [2.783374, 2.784139, 40.337182], [2.7835, 2.7835, 0.0], [-4.2e-05, 5.567213, 28.249844], [-9.8e-05, 5.567497, 36.308069], [-0.000154, 5.567781, 44.366294], [2.783458, 2.783713, 28.249844], [2.783402, 2.783997, 36.308069], [2.783346, 2.784281, 44.366294], [2.783573, 5.566994, 26.23532], [2.783517, 5.567278, 34.293545], [2.783461, 5.567562, 42.35177], [5.566871, 2.78379, 26.235256], [5.566815, 2.784074, 34.293481], [5.566759, 2.784358, 42.351706], [2.783399, 5.567148, 22.206144], [2.783343, 5.567432, 30.264369], [2.783287, 5.567716, 38.322594], [2.783231, 0.001, 46.380819], [4.5e-05, 2.783636, 30.264433], [-1.1e-05, 2.78392, 38.322658], [-6.7e-05, 2.784204, 46.380883]]}, "structure_after_relaxing_A": {"symbols": ["O", "O", "O", "O", "O", "O", "O", "O", "O", "O", "O", "O", "O", "O", "O", "O", "O", "O", "O", "O", "O", "O", "O", "O", "O", "O", "O", "O", "O", "O", "O", "O", "O", "Ti", "Ti", "Ti", "Ti", "Ti", "Ti", "Ti", "Ti", "Ti", "Ti", "Ti", "Ba", "Ba", "Ba", "Ba", "Ba", "Ba", "Ba", "Ba", "Ba", "Ba", "Ba", "O", "O", "O", "O", "O", "O", "O", "O", "O", "O", "O", "O", "O", "O", "O", "O", "O", "O", "O", "O", "O", "O", "O", "O", "O", "O", "O", "O", "O", "O", "O", "O", "O", "O", "O", "O", "O", "O", "O", "Sn", "Sn", "Sn", "Ti", "Ti", "Ti", "Ti", "Ti", "Ti", "Ti", "Sn", "Sn", "Sn", "Sr", "Sr", "Sr", "Sr", "Sr", "Sr", "Sr", "Sr", "Sr", "Sr", "Sr", "Sr", "Sr"], "cell": [[5.567, 0.0, 0.0], [0.0, 5.567, 0.0], [-0.000182, 0.000923, 48.395407]], "positions": [[1.361348, 1.381529, 48.33074], [1.391742, 1.391782, 8.074937], [1.384889, 1.386676, 16.153527], [4.175242, 1.391718, 8.075009], [4.181224, 1.385961, 16.153389], [1.391423, 4.177519, 48.33312], [1.391758, 4.175282, 8.074937], [1.385611, 4.180741, 16.153167], [4.175258, 4.175218, 8.075009], [4.182046, 4.180148, 16.153583], [-0.00255, 5.567373, 2.033525], [3e-06, 5.567004, 10.093716], [0.000269, 5.566745, 18.205461], [2.782611, 2.785, 1.956867], [2.783497, 2.783504, 10.093716], [2.783298, 2.78353, 18.135413], [1.395957, 1.397414, 4.016938], [1.391742, 1.391782, 12.112495], [1.416038, 1.37548, 20.210176], [4.172417, 1.400249, 4.017469], [4.175242, 1.391718, 12.112424], [4.168993, 1.393887, 20.206996], [1.395666, 4.174086, 4.017146], [1.391758, 4.175282, 12.112495], [1.398316, 4.173245, 20.207103], [4.169919, 4.174292, 4.017306], [4.175258, 4.175218, 12.112424], [4.150775, 4.19119, 20.210461], [-4.8e-05, 5.568268, 6.069608], [-3e-06, 5.566996, 14.131202], [2.783873, 2.785767, 6.032495], [2.783503, 2.783496, 14.131202], [2.783034, 2.783272, 22.184125], [0.01793, 0.041752, -0.096964], [0.0, 5.567, 8.074973], [4.2e-05, 5.566842, 16.117657], [2.7835, 2.7835, 8.074973], [2.783431, 2.78337, 16.184869], [0.00233, 5.571722, 3.980264], [0.0, 5.567, 12.112459], [0.000209, 5.5668, 20.158006], [2.786229, 2.788763, 4.055588], [2.7835, 2.7835, 12.112459], [2.783416, 2.783366, 20.251593], [2.785627, 5.578492, 1.994603], [2.78347, 5.566999, 10.093716], [2.783628, 5.566756, 18.169833], [0.002828, 2.793237, 1.994394], [3e-05, 2.783499, 10.093716], [-0.000111, 2.783207, 18.16975], [2.783624, 5.568771, 6.048751], [2.78353, 5.567001, 14.131202], [5.5672, 2.784619, 6.048706], [-3e-05, 2.783501, 14.131202], [-0.000563, 2.78332, 22.173214], [1.268409, 1.587123, 24.281895], [1.19947, 1.649109, 32.279804], [1.197462, 1.651298, 40.345433], [3.95714, 1.243622, 24.204787], [3.91823, 1.199965, 32.278944], [3.91558, 1.19793, 40.340924], [4.161887, 1.360463, 48.32727], [1.609119, 4.322407, 24.205539], [1.64863, 4.367745, 32.278969], [1.649975, 4.369343, 40.346039], [4.298293, 3.979279, 24.281168], [4.36739, 3.918601, 32.278109], [4.368956, 3.916839, 40.341515], [4.179313, 4.153156, 48.327384], [5.566087, 5.567027, 26.281491], [5.566082, 5.566797, 34.336896], [5.559321, 5.570811, 42.404073], [2.784142, 2.783332, 26.200243], [2.784249, 2.784555, 34.25013], [2.790747, 2.782874, 42.320929], [1.58633, 1.13331, 28.248697], [1.583862, 1.135243, 36.307222], [1.581534, 1.131618, 44.380951], [4.434407, 1.587534, 28.251451], [4.432102, 1.584387, 36.308082], [4.436445, 1.58381, 44.393398], [1.132587, 3.979601, 28.250722], [1.134702, 3.983607, 36.308057], [1.130687, 3.986862, 44.376931], [3.980659, 4.433706, 28.249939], [3.982942, 4.432751, 36.308917], [3.984581, 4.437369, 44.389789], [0.000346, -0.000243, 22.156606], [0.000763, 0.000798, 30.221458], [0.000721, 0.001197, 38.279242], [6.8e-05, -0.00863, 46.384727], [2.782792, 2.783451, 30.310129], [2.782554, 2.783439, 38.366009], [2.769218, 2.776215, 46.424473], [-0.000174, 5.566728, 24.218139], [-7e-05, 5.567355, 32.278957], [-0.000285, 5.567536, 40.341157], [2.783372, 2.783205, 24.250783], [2.78343, 2.783855, 32.278957], [2.783775, 2.783596, 40.342731], [2.801754, 2.828114, -0.007592], [-4.7e-05, 5.567094, 28.246672], [-9.8e-05, 5.567497, 36.308069], [0.00065, 5.569005, 44.370861], [2.783459, 2.783511, 28.256222], [2.783402, 2.783997, 36.308069], [2.783504, 2.785145, 44.382154], [2.783571, 5.566802, 26.212811], [2.783517, 5.567278, 34.293545], [2.782517, 5.566275, 42.367727], [5.566879, 2.783279, 26.24612], [5.566815, 2.784074, 34.293481], [5.563318, 2.781858, 42.367565], [2.782924, 5.566382, 22.130707], [2.783675, 5.567351, 30.263523], [2.783287, 5.567716, 38.322594], [2.796203, 0.015237, 46.437845], [0.000357, 2.783869, 30.266789], [-1.1e-05, 2.78392, 38.322658], [0.009617, 2.803038, 46.437363]]}}, "run_times": ["r²SCAN relaxation of a strained layer in the DFT code, 4 runs (20 atoms): 19 to 260 s each on 16 vCPUs (AMD EPYC, Intel Xeon).", "r²SCAN bands and permittivity of a strained layer in the DFT code, 2 runs (20 atoms): 41 to 388 s each on 16 vCPUs (AMD EPYC, Intel Xeon).", "r²SCAN, HSE06, dielectric-dependent hybrid and spin–orbit levels of a strained layer in the DFT code, 2 runs (20 atoms): 192 to 307 s each on 16 vCPUs (AMD EPYC, Intel Xeon).", "r²SCAN relaxation of the superlattice (120 atoms): 435 s on 16 vCPUs (Intel Xeon)."]}